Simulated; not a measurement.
{"formula": "La5Au4In", "space_group": "P4/mmm", "property": "electric field gradients and quadrupole couplings", "method": {"name": "r²SCAN", "program": "dft", "known_error": "In our tests on 74 crystals, 83 quadrupole couplings of various elements lay typically 10% from the measured ones, and within 25% four times in five, though small ones can be far off."}, "notes": ["Spin–orbit coupling is left out, which can move the gradients at and beside Au and In. In our tests it moved some heavy elements' by next to nothing, and Bi's in Bi₂Se₃ by over half."], "caution": "Some of these results are doubtful; see the notes after them.", "values": {"sites": null}, "structure": {"cell": {"a": 3.773, "c": 19.401}, "sites": [["La", "1a", 0, 0, 0], ["La", "2g", 0, 0, 0.1951], ["La", "2g", 0, 0, 0.3887], ["Au", "2h", 0.5, 0.5, 0.097], ["Au", "2h", 0.5, 0.5, 0.2903], ["In", "1d", 0.5, 0.5, 0.5]], "relaxed_in": "r²SCAN", "starting_structure": "a calculated one from the Alexandria database"}, "ground_state": {"method": "r²SCAN", "program": "dft", "energy_above_hull_meV_per_atom": 56, "magnetic_order": "none"}, "notes_on_the_results": {"notes": ["The gradients are for atoms at rest. Vzz is the tensor's principal value of largest size, in 10²¹ V/m², and η its asymmetry. C_Q is the size of eQVzz/h, for ¹⁹⁷Au, which has spin 3/2 and Q = +547 mb (Stone, IAEA, INDC(NDS)-0833, 2021). A site's number counts its element's sites in the structure's order. None is given as a value, since a gradient at Au didn't settle.", "The gradient at Au1 didn't settle, since its Vzz of about −0.71 changes by 0.40 on a coarser mesh of k-points.", "At Au2, Vzz = +2.41 along c and η = 0, so ¹⁹⁷Au has C_Q = 31.8 MHz and its NQR line at 15.9 MHz. A coarser mesh of k-points changes it by 9%.", "By Löwdin's projections, Au2's d orbitals hold 9.60 electrons, and dxy + dx²−y² − (dxz + dyz)/2 − dz² is −0.01, with z along the axis of Vzz. These counts move charge from anions to cations, so they compare only between sites with like neighbours, and to about 0.03 electron. A positive imbalance makes Vzz more positive, but uneven p orbitals, which aren't counted, often outweigh it.", "Vzz at other sites: La1 +0.36, La2 −0.44, La3 −0.85, In −9.31.", "At another element's site that isn't called unsure, a coarser mesh of k-points may change the gradient by up to a quarter, or by 0.04 × 10²¹ V/m² where it is small."]}, "run_times": {"this_property": ["r²SCAN single point with electric field gradients, 2 runs (10 atoms, 800 eV cutoff): 43 s (676 k-points) and 88 s (1,350 k-points) on 16 vCPUs (AMD EPYC).", "r²SCAN single point (10 atoms, 324 k-points): 41 s on 4 vCPUs (AMD EPYC).", "Together these used 38 vCPU-minutes."]}}